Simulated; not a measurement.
{"step": "Co(CH3CH(CH3)NC(CH2)NCH(CH3)CH3)* → Co* + CH3CH(CH3)NC(CH2)NCH(CH3)CH3*", "face": "CoSi₂(111)", "about": "Part of a network of reactions for the thermal atomic layer deposition of CoSi2 on itself. The slab was cut from the crystal at rev-vdW-DF2's lattice (a = 5.349 Å), and is 10.7 Å thick, with its lowest 50% of atoms held and Si outermost. In rev-vdW-DF2 it had the lowest surface energy of 18 endings of 9 low-index faces that aren't polar, each in its smallest cell, at chemical potentials midway between those of the film's equilibria with its two neighbouring solids. In rev-vdW-DF2's tests of this slab with Cl, CO and an adatom, a finer k-mesh than the energies' moved an energy of adsorption by up to 0.02 eV (1.6%), a wider cell (where the site was the same) by 0.01 eV (1.2%), and more held layers by 0.09 eV (7.5%), where the percentages are of those energies' mean size.", "method": "Plane-wave PAW DFT in our DFT code. rev-vdW-DF2 made the structures and vibrations, from starts that learned potentials proposed, and r²SCAN+rVV10, optB88-vdW and RPBE are single points on those structures. optB88-vdW is close kin to rev-vdW-DF2, so their agreement shows little, and RPBE has no dispersion, so it binds large fragments too weakly. A star marks what is adsorbed. Each fragment is alone in its cell on a clean face, where a film that grows is crowded and rough. Energies are electronic, with no zero-point energy unless they say so. The slab is Co48Si96, with its lowest 72 atoms held, in a cell of 1.49 nm² by 30 Å, with a dipole correction. Its k-mesh is 2×2 shifted for structures and 3×3 shifted for energies, which are extrapolated from a Gaussian smearing of 0.2 eV. Each energy had a search for lower electronic states. rev-vdW-DF2's also tested for a magnet, and the other methods have spin only where it found one. Wavenumbers are with the slab held still, so by the reduced mass the stretch of a bond to one of its atoms is too low, by up to about half where that atom is much the lighter. Reactants and products are each at their lowest found, and apart, from runs that aren't among those timed here. Atoms count as bonded within 1.22 times the sum of their covalent radii plus 0.1 Å, and hollows of different stacking aren't told apart.", "search": "The learned potential PET-MAD began 64 scans, and refined the lowest, which it also tried at 24 other places. Another learned potential climbed from 32 copies of the lowest tops. DFT tried 3 of the lowest paths, and a lower one may exist. Moves between sites and conformers are taken to be faster than the step. One calculator jumped between all these structures, which is the likely cause of any warning on its trajectory's energy.", "known_errors": ["Against 15 barriers of small molecules on Ru, Rh, Ir and NiAl, derived from measurements (three are those of functionals that match molecular beams, one of them RPBE), the mean absolute error was 0.41 eV (46% of the mean size) in rev-vdW-DF2, 0.50 (55%) in r²SCAN+rVV10, 0.35 (39%) in optB88-vdW and 0.16 (18%) in RPBE. On average rev-vdW-DF2 put the 7 from the gas 0.56 eV (77%) too low, the 5 splittings on the surface 0.29 eV (31%) too low and the 3 recombinations 0.28 eV (22%) too high. In rev-vdW-DF2, 29 differences between them of over 0.2 eV (0.87 on average) were 58% off, and 86% had the right sign. So rev-vdW-DF2 missed our pass mark (0.2 eV and 25%, with differences under 50% off and 85% right in sign). RPBE met it. Trends between faces are barely tested. No measured case had a halogen, a precursor or a large ligand, or was on Mo or a silicide.", "In all 26 whole reactions that were checked against tabulated enthalpies (of metal halides, carbonyls and RuO₄), all four methods put the way from the gaseous precursor to the film too far uphill, by a mean 1.6 to 1.9 eV a molecule (47% to 57% of the mean size). Their spread doesn't show this error, and how it's shared among the steps is unknown.", "A random 162 steps were searched again on PET-MAD alone, about three times as hard and from another seed. In rev-vdW-DF2 its top was over 0.1 eV lower (about 14% of a typical barrier) in 24, and that much higher in 11. Only 10 of the lower ones were converged saddles that lead to the products, and those were at most 0.5 eV lower.", "As a test of the program alone, VASP made r²SCAN+rVV10 single points on the same structures for 1099 steps of smaller fragments without spin. Its barriers differed from our DFT code's by a mean 0.004 eV (0.6% of their mean size), and by at most 0.03."], "outcome": "The top is a saddle that was converged on DFT's forces, with a negative curvature along its mode. DFT relaxations from its two sides gave the structures before and after it. Those could stop at 0.05 eV/Å, so either may be a shelf and no true minimum. It's the highest point of a path of several stages, not all of which DFT followed. The saddle's mode hardly changes the reacting Co–C distance, so it's mainly another motion, such as a turn, a slide or an approach to the slab.", "top_above_the_reactants_eV": {"rev-vdW-DF2": 1.24, "r²SCAN+rVV10": 1.47, "optB88-vdW": 1.12, "RPBE": 0.77, "range": "0.70 eV, 61% of their mean size (0.35 eV without RPBE)"}, "reaction_energy_eV": {"rev-vdW-DF2": -0.18, "r²SCAN+rVV10": -0.3, "optB88-vdW": -0.28, "RPBE": -0.2, "range": "0.12 eV, 50% of their mean size (0.12 eV without RPBE)", "signs": "agree"}, "rates": {"about": "By transition-state theory, at kT/h over the highest in free energy of the top and the two sides, with no tunnelling, diffusion or count of equivalent paths. Where two fragments meet, a constant is per site, and is to be multiplied by both coverages. The adsorbate's atoms vibrate harmonically on a rigid slab, with imaginary modes and those under 50 cm⁻¹ raised to that, which understates the entropy of what is loosely bound.", "°C": [200, 300, 400], "forward": {"rev-vdW-DF2_zero_point_change_to_the_top_eV": 0.0, "rev-vdW-DF2_prefactor_over_the_top_at_300_°C_per_s": "1.4e+13", "log10_rate_constant_per_s": {"rev-vdW-DF2": [0.0, 2.3, 4.0], "r²SCAN+rVV10": [-2.5, 0.2, 2.2], "optB88-vdW": [1.3, 3.4, 4.8], "RPBE": [4.9, 6.4, 7.4], "range": [7.4, 6.2, 5.2], "range_without_RPBE": [3.8, 3.2, 2.6]}}, "backward": {"rev-vdW-DF2_zero_point_change_to_the_top_eV": -0.05, "rev-vdW-DF2_prefactor_over_the_top_at_300_°C_per_s": "2.2e+13", "log10_rate_constant_per_s": {"rev-vdW-DF2": [-1.3, 1.3, 3.1], "r²SCAN+rVV10": [-5.1, -1.8, 0.4], "optB88-vdW": [-1.1, 1.5, 3.3], "RPBE": [3.4, 5.2, 6.4], "range": [8.5, 7.0, 6.0], "range_without_RPBE": [4.0, 3.3, 2.9]}}}, "in_rev-vdW-DF2": {"apart": {"Co(CH3CH(CH3)NC(CH2)NCH(CH3)CH3)*": "Co to 3 Co and 4 Si; C to 1 Si; C to 1 Co; N to 1 Si (×2)", "Co*": "Co to 3 Co and 4 Si", "CH3CH(CH3)NC(CH2)NCH(CH3)CH3*": "N to 1 Si; N to 1 Co and 1 Si"}, "along_the_path": {"before": {"eV_against_the_top_on_the_structures_mesh": -0.38, "parting_Co1–C2_Å": 1.98, "bonded": "Co to 3 Co and 4 Si; N to 1 Si"}, "top": {"eV_against_the_top_on_the_structures_mesh": 0.0, "parting_Co1–C2_Å": 2.02, "bonded": "Co to 3 Co and 4 Si; N to 1 Si"}, "after": {"eV_against_the_top_on_the_structures_mesh": -1.31, "parting_Co1–C2_Å": 4.07, "bonded": "Co to 3 Co and 4 Si; N to 1 Si; N to 1 Co and 1 Si"}}, "at_the_top": {"bonds_to_the_slab_Å": {"Co1–Si(s)": [2.25, 2.26, 2.27, 2.37], "Co1–Co(s)": [2.47, 2.57, 2.64], "N17–Si(s)": [1.76]}, "own_bonds_Å": {"Co1–C2": 2.02, "C2–C5": 1.5, "C5–N6": 1.28, "N6–C7": 1.46, "C7–C9": 1.53, "C7–C13": 1.54, "C5–N17": 1.45, "N17–C18": 1.48, "C18–C20": 1.53, "C18–C24": 1.53}, "bader_charge_e": -1.04, "bader_charges_e": {"Co1": -0.14, "C2": -0.2, "C5": 0.97, "N6": -1.12, "C7": 0.38, "C9": 0.01, "C13": 0.03, "N17": -1.38, "C18": 0.35, "C20": 0.02, "C24": 0.02}, "work_function_eV": {"clean": 5.15, "with_it": 4.52}, "d_band_centre_of_the_bonded_atoms_when_clean_eV": -1.25, "largest_move_of_a_slab_atom_Å": 0.29, "wavenumbers_cm-1": "32 47 58 65 76 95 111 125 163 176 210 216 231 237 248 254 266 302 336 356 374 402 436 482 491 519 596 636 705 740 843 850 894 896 917 920 935 963 989 1046 1088 1102 1117 1117 1141 1150 1158 1271 1286 1328 1333 1339 1341 1358 1359 1363 1417 1427 1434 1436 1441 1448 1451 1458 1597 2851 2874 2879 2931 2936 2940 2941 2994 2998 3003 3006 3008 3012 3028 3034 3116", "structure_Å": "Co1 0.00 0.00 0.68; C2 0.86 0.89 2.29; H3 0.28 1.74 2.64; H4 0.56 -0.04 2.82; C5 2.34 1.06 2.39; N6 3.08 1.99 2.88; C7 2.71 3.19 3.62; H8 3.30 3.99 3.12; C9 1.26 3.67 3.66; H10 0.82 3.78 2.66; H11 0.62 3.00 4.26; H12 1.23 4.66 4.13; C13 3.28 3.04 5.04; H14 4.34 2.78 5.01; H15 2.74 2.24 5.58; H16 3.15 3.98 5.60; N17 3.02 -0.05 1.76; C18 3.78 -1.00 2.61; H19 4.01 -1.85 1.95; C20 5.09 -0.43 3.13; H21 5.72 -0.06 2.31; H22 4.91 0.42 3.81; H23 5.65 -1.21 3.67; C24 2.89 -1.53 3.74; H25 1.98 -1.99 3.34; H26 3.45 -2.29 4.31; H27 2.61 -0.72 4.44; Si(s) -0.03 -0.14 -1.57; Co(s) 1.12 1.72 -0.68; Co(s) -2.18 -0.12 -0.66; Co(s) 1.06 -2.03 -0.64; Si(s) -1.18 1.82 0.10; Si(s) 2.20 -0.30 0.22; Si(s) -1.13 -2.02 0.13"}}, "notes": ["Whatever has over nine atoms other than H is in a wider cell than the rest. Each energy is taken against its own cell's clean slab."], "doubts": ["Some of these results are doubtful; see the notes after them."], "notes_on_the_results": {"doubts": ["On a rigid slab the saddle has no imaginary mode, so its lowest one is left out of the rates."]}, "run_times": ["a search for a fragment's poses with the learned potential PET-MAD (171 atoms): 1,638 s on 16 vCPUs (AMD EPYC).", "a search for a step's saddles with the learned potential PET-MAD (171 atoms): 9,821 s on 16 vCPUs (AMD EPYC).", "rev-vdW-DF2 search for a saddle and its ends in our DFT code, with the learned potential PET-MAD choosing the steps, 2 runs (171 atoms): 2,992 to 6,372 s each on 16 vCPUs (AMD EPYC, Intel Xeon).", "rev-vdW-DF2 relaxation of a slab in our DFT code (144 atoms): 66 s on 16 vCPUs (AMD EPYC).", "rev-vdW-DF2 single point on a slab in our DFT code, with a search for lower electronic states, 2 runs (144 atoms): 41 to 635 s each on 16 vCPUs (AMD EPYC).", "r²SCAN+rVV10 single point on a slab in our DFT code, with a search for lower electronic states, 2 runs (144 to 171 atoms): 256 to 326 s each on 16 vCPUs (AMD EPYC).", "optB88-vdW single point on a slab in our DFT code, with a search for lower electronic states, 2 runs (144 to 171 atoms): 76 to 234 s each on 16 vCPUs (AMD EPYC, Intel Xeon).", "RPBE single point on a slab in our DFT code, with a search for lower electronic states, 2 runs (144 to 171 atoms): 65 to 165 s each on 16 vCPUs (AMD EPYC, Intel Xeon).", "searches for saddles and their ends with a learned potential, and not DFT (171 atoms): 34 s on one shared H100.", "rev-vdW-DF2 single point on a slab in our DFT code, with a search for lower electronic states (171 atoms): 541 s on 32 vCPUs (Intel Xeon).", "rev-vdW-DF2 force constants of an adsorbate by finite differences in our DFT code, 5 runs (171 atoms): 1,379 to 2,716 s each on 16 vCPUs (AMD EPYC, Intel Xeon)."]}